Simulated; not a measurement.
{"formula": "Na2BaPu2O7", "space_group": "I4/mmm", "property": "relaxed structure and formation energy", "method": {"name": "r²SCAN", "program": "dft", "known_error": "On compounds of Pa to Cm in our tests, with or without rVV10, it missed over 50 measured formation enthalpies by 0.07 to 0.08 eV per atom and 147 volumes by 2.2% on average."}, "notes": ["A learned potential took the relaxation's first steps, and DFT finished it. No distortion of lower symmetry was looked for, except any that an order of spins or orbitals brings, so the crystal may be unstable against one.", "The hull is built from a list of measured and predicted phases of these elements, in the same method. Most of those were relaxed by a learned potential and then loosely by DFT, which in a few left the potential's cell as it was.", "In our tests the cohesive energies of Th to Cm missed by up to 1 eV per atom.", "The density takes Pu's mass number as 244.", "A label such as O1 counts that element's sites, in the structure's order.", "The formation energy is relative to bcc Na, bcc Ba, distorted δ-Pu (not its usual form, antiferromagnetic in r²SCAN, unlike the real metal) and O₂ molecules.", "Our list of phases has no other structure of this formula, so none was compared.", "A partly filled 5f shell has several states in r²SCAN, and a calculation can end in one that is up to 0.1 eV per atom above the lowest, with another gap and another ranking of the magnetic orders.", "The moments on plutonium are the spins alone, without the orbital moment, which opposes the spin and is usually as large or larger. The real moments on plutonium, and their order, may be quite different, or they may vanish.", "Plutonium has no stable isotope, so this crystal is radioactive.", "Its gap is called direct or indirect in the zone of the magnetic cell, which is twice as large as the crystal's primitive cell and folds its bands. r²SCAN puts the filled 5f levels of plutonium too high and the empty ones too low, so the real gap may be much wider than r²SCAN's, as it was by 1.5 to 2 eV in our tests of three dioxides.", "r²SCAN can choose the wrong magnetic order, or give one to a crystal that really has none."], "caution": "Some of these results are doubtful; see the notes after them.", "values": {"formation_energy_eV_per_atom": -2.813, "energy_above_hull_meV_per_atom": 53, "cohesive_energy_eV_per_atom": 5.36, "band_gap_eV": 1.01, "gap_is_direct": false, "least_direct_gap_eV": 1.02, "density_g_per_cm3": 7.0, "volume_Å3_per_atom": 15.48, "magnetic_order": "antiferromagnetic", "kind_of_order_is_decided_in_this_method": true, "net_moment_μB_per_formula_unit": 0.0, "dimensions_of_bonding": 3, "is_polar": false, "nearest_neighbours_Å": {"Pu–O": 2.0, "Na–O": 2.31, "Ba–O": 2.93}, "neighbours": {"Na": "6 O (4 at 2.31 and 2 at 2.97 Å)", "Ba": "12 O (8 at 2.93 and 4 at 3.07 Å) [BaO₁₂ cuboctahedron]", "Pu": "6 O (1 at 2.00, 1 at 2.16 and 4 at 2.18 Å) [PuO₆ octahedron, angles 85 to 95°]", "O1": "2 Pu at 2.16 Å (180° apart) and 4 Ba at 3.07 Å", "O2": "1 Pu at 2.00 Å and 4 Na at 2.31 Å", "O3": "2 Pu at 2.18 Å (170° apart), 2 Ba at 2.93 Å and 1 Na at 2.97 Å"}, "shortest_distances_of_other_pairs_Å": {"Na–Na": 3.07, "Na–Pu": 3.53, "Ba–Pu": 3.75}, "lowest_mixture_of_other_formulas": [{"formula": "NaBa2PuO6", "space_group": "P2_1/c", "share_of_atoms": 0.417, "formation_energy_eV_per_atom": -2.797, "structure_is_from": "Alexandria"}, {"formula": "Na3PuO4", "space_group": "Fmmm", "share_of_atoms": 0.333, "formation_energy_eV_per_atom": -2.416}, {"formula": "PuO2", "space_group": "Fm-3m", "share_of_atoms": 0.25, "formation_energy_eV_per_atom": -3.581, "structure_is_from": "the Materials Project"}], "energy_above_that_mixture_meV_per_atom": 53}, "structure": {"cell": {"a": 4.338, "c": 19.744}, "sites": [["Na", "4d", 0, 0.5, 0.25], ["Ba", "2a", 0, 0, 0], ["Pu", "4e", 0, 0, 0.3908], ["O", "2b", 0, 0, 0.5], ["O", "4e", 0, 0, 0.2898], ["O", "8g", 0, 0.5, 0.0997]], "relaxed_in": "r²SCAN", "before_relaxation": {"source": "a calculated one from the Alexandria database", "space_group": "I4/mmm", "cell": {"a": 4.354, "c": 20.017}, "sites": [["Na", "4d", 0, 0.5, 0.25], ["Ba", "2a", 0, 0, 0], ["Pu", "4e", 0, 0, 0.392], ["O", "2b", 0, 0, 0.5], ["O", "4e", 0, 0, 0.2917], ["O", "8g", 0, 0.5, 0.0991]]}}, "notes_on_the_results": {"notes": ["Through its 6 O, Na shares edges with 4 Na and 4 Pu, and corners with 4 Na (Na–O–Na 140°) and 4 Ba. Through its 12 O, Ba shares faces with 4 Ba and 8 Pu, and corners with 8 Na and 4 Ba. Through its 6 O, Pu shares faces with 4 Ba, edges with 4 Na, and corners with 5 Pu (Pu–O–Pu 170 to 180°).", "In its magnetic order, a distortion shifts atoms by up to 0.03 Å, which is averaged out in the structure that is given.", "Its bands and formation energy have no values with spin–orbit coupling, since the further runs for that didn't find the crystal's gap again, even without the coupling. In r²SCAN their gaps are 0.66 eV with it and 0.74 eV without it, on their own k-mesh."]}, "run_times": {"relaxation_and_ground_state": ["The learned potential PET-OMat, first guess at the structure, which DFT may not use (12 atoms): 7 s on 4 vCPUs (AMD EPYC).", "r²SCAN single point, 13 runs: from 13 s (12 atoms, 100 k-points, light settings) to 84 s (24 atoms, 50 k-points, spin-polarised, light settings) on 4 vCPUs, summing to 7.7 min.", "r²SCAN single point, 20 runs (spin-polarised): from 17 s (12 atoms, 100 k-points, light settings) to 4.9 min (24 atoms, 100 k-points, light settings) on 16 vCPUs, summing to 27 min.", "r²SCAN relaxation, 6 runs (spin-polarised): from 37 s (12 atoms, 243 k-points, 7 steps) to 5.5 min (24 atoms, 120 k-points, 7 steps) on 16 vCPUs, summing to 15 min.", "r²SCAN single point with band energies, 3 runs (24 atoms, spin-polarised): from 31 s (120 k-points, bands at 21 k-points) to 97 s (120 k-points, bands at 77 k-points) on 16 vCPUs, summing to 2.7 min.", "r²SCAN+SOC single point with band energies, 2 runs (24 atoms, 25 k-points): 6.8 min (bands at 10 k-points) and 39 min (with a search for the band edges over many further k-points) on 16 vCPUs (Intel Xeon).", "Together these used 25 vCPU-hours."]}}